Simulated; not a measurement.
{"formula": "Ca3SiO", "space_group": "Imma", "property": "surface energy and band edges", "of": {"face": "(1 0 1)", "terminations": ["Ca2Si2, with Ca at 2.18 Å beneath it as cut", "Ca, with Ca2O2 at 0.17 Å beneath it as cut"]}, "method": {"name": "r²SCAN on a slab", "program": "dft"}, "notes": ["The cut breaks 15.9 Ca–Si (3.09 to 3.45 Å) and 4.5 Ca–O (2.36 Å) bonds per nm², besides 2.3 Ca–Si (3.57 Å) contacts, for the two new faces together.", "The slab's two sides differ, so its energy and stress are their means, and any pair of numbers is in the order of the terminations.", "The slab is bare and stoichiometric. A learned potential (PET-OMat) chose its cut.", "The remaining notes are on the crystal's structure and ground state.", "A measured crystal that otherwise matches it is reported with a distortion to a lower symmetry, which the calculated one lacks."], "caution": "Some of these results are doubtful; see the notes after them.", "values": {"mean_surface_energy_J_per_m2": null, "ionisation_energy_eV": null, "electron_affinity_eV": null}, "structure": {"cell": {"a": 6.637, "b": 9.388, "c": 6.66}, "sites": [["Ca", "4e", 0, 0.25, 0.0368], ["Ca", "8g", 0.25, 0.5185, 0.25], ["Si", "4e", 0, 0.25, 0.5011], ["O", "4a", 0, 0, 0]], "relaxed_in": "r²SCAN", "starting_structure": "a calculated one from the Materials Project", "slab": {"atoms": 50, "thickness_A": 23.5, "surface_cell": {"a": 6.64, "b": 6.64, "gamma": 89.9}}}, "ground_state": {"method": "r²SCAN", "program": "dft", "energy_above_hull_meV_per_atom": 0, "magnetic_order": "none"}, "notes_on_the_results": {"notes": ["As cut, the slab seems to have an electric field inside, from a polar cut or from charge that passes between its sides, and it wasn't relaxed. Another termination of this face needn't have one. Such a field tilts a slab's levels, and makes its energy depend on its thickness. So its figures are unreliable, and none is given as a value.", "The remaining notes are on the crystal's structure and ground state.", "In r²SCAN, a gap as narrow as this crystal's is often half the real one, or less."], "on_the_method": {"known_error": "None applies, since it gives no value."}}, "run_times": {"this_property": ["The learned potential PET-OMat, first guess at the structure, which DFT may not use (10 atoms): 9 s on 4 vCPUs (AMD EPYC).", "The learned potential PET-OMat, screening and relaxations of candidate slabs, 4 runs (at most 128 atoms): from 64 s (1 face) to 4.8 min (12 faces) on 16 vCPUs, summing to 8.8 min.", "r²SCAN relaxation in a fixed cell, 6 runs (cell with vacuum): from 3.0 min (60 atoms, 12 k-points, 5 steps) to 13 min (60 atoms, 8 k-points, 15 steps) on 16 vCPUs, summing to 43 min.", "r²SCAN single point, 23 runs: from 9 s (20 atoms, 105 k-points) to 8.6 min (80 atoms, 45 k-points, cell with vacuum) on 16 vCPUs, summing to 35 min.", "r²SCAN single point, 4 runs: from 13 s (10 atoms, 165 k-points) to 19 s (10 atoms, 175 k-points) on 4 vCPUs, summing to 60 s.", "r²SCAN single point (100 atoms, 45 k-points, cell with vacuum): 7.4 min on 32 vCPUs (AMD EPYC).", "r²SCAN single point with band energies, 3 runs (15 k-points, cell with vacuum): from 1.8 min (60 atoms, bands at 17 k-points) to 6.5 min (80 atoms, bands at 17 k-points) on 16 vCPUs, summing to 12 min.", "r²SCAN single point with band energies, 2 runs (10 atoms, bands at 1 k-point): 7 s (4×4×4 k-mesh) and 9 s (108 k-points) on 4 vCPUs (Intel Xeon).", "HSE06 single point, 2 runs: 25 s (10 atoms, 4×4×4 k-mesh) and 12 min (40 atoms, 6 k-points, cell with vacuum) on 16 vCPUs (AMD EPYC).", "HSE06 single point, unfinished, 2 runs (60 atoms, 6 k-points, cell with vacuum): 5.0 h each on 16 vCPUs.", "Together these used 194 vCPU-hours.", "These runs were for 7 cuts of its faces together."]}}